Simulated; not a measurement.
{"formula": "Ba2LaWO6", "space_group": "C2/m", "property": "lattice thermal conductivity", "of": {"temperature_K": 300}, "method": {"name": "the phonons' Boltzmann equation with three-phonon, four-phonon and isotope scattering but none by spins, and wave-like tunnelling between branches, on forces from r²SCAN+U", "program": "The DFT code, phono3py 4.13 and FourPhonon 1.3, with our own scripts for the force constants", "known_error": "Our test against measurement left out runs that failed such a check."}, "notes": ["The crystal is taken as perfectly ordered, and any mixing of its elements on one kind of site, as in a solid solution, would usually lower the conductivity, and greatly if their masses differ widely.", "An element's sites are numbered in the order in which the structure lists them.", "Wavevectors q are in the reciprocal axes of the conventional cell.", "The values leave out spin–orbit coupling.", "The remaining notes are on the crystal's structure and ground state.", "The gap in r²SCAN+U may be too narrow, but a U on Mo or W can also open a gap in a crystal that is really a metal.", "The magnetic orders were compared without spin–orbit coupling, which is strong on W, and can change which is lowest.", "r²SCAN+U can choose the wrong magnetic order, or give one to a crystal that really has none.", "A U can give moments to a compound with one d electron that really has none, as it does the metal SrVO₃, and VO₂, whose ions really pair."], "caution": "Some of these results are doubtful; see the notes after them.", "values": {"conductivity_W_per_m_K": null}, "structure": {"cell": {"a": 10.447, "b": 6.116, "c": 6.171, "beta": 125.48}, "sites": [["Ba", "4i", 0.2473, 0, 0.7378], ["La", "2a", 0, 0, 0], ["W", "2d", 0, 0.5, 0.5], ["O", "4i", 0.2801, 0, 0.2124], ["O", "8j", 0.038, 0.2669, 0.3101]], "relaxed_in": "r²SCAN+U (U = 3 eV on W)", "starting_structure": "a calculated one from the Alexandria database"}, "ground_state": {"method": "r²SCAN+U", "program": "dft", "energy_above_hull_meV_per_atom": 29, "magnetic_order": "antiferromagnetic"}, "notes_on_the_results": {"notes": ["Those differ slightly, which adds to the error of any difference between the runs, and can by itself fail a check.", "The conductivity isn't settled, since the fitted force constants miss the cubic forces by 31.7%, where the limit is 25%. That is a failure of the fit, which in a magnet or a metal can come of the electrons changing their state as the atoms move.", "The solution itself came to 1.93 W/(m K), as a mean over directions. That and the figures below may be far off, and count as no values. The force constants were fitted to the forces in 70 randomly displaced supercells, with Born charges found by perturbation theory with PBEsol+U, on the crystal as relaxed in that, with a U of 6.2 eV on W.", "By direction, the solution came to 2.09 W/(m K) along a, 1.66 along b and 2.03 along c.", "The forces are those of the antiferromagnetic state that was calculated, at 0 K. Its spins or orbitals then have less symmetry than the crystal, so the fit averages the force constants over their domains, and misses the harmonic forces by 2.2%. Heat that the spins carry is left out, and so is their scattering of phonons. That scattering would lower the lattice's part, above all where the spins are disordered. In our test at 300 K, MnF₂, MnO and MnTe, and NiO and Fe₂O₃ with a U, came out at 0.7 to 1.4 times their measured conductivities, but Cr₂O₃ at 3.4 times.", "The heat capacity is 2.20 MJ/(m³ K). In displacements as large as classical thermal motion's, the cubic forces are 18% of the harmonic ones. The strongest bonds set that figure, which says little of a loosely held atom. Over all the modes, most of which carry little heat, the phonons' widths are on average 4.9% of their frequencies. Four-phonon collisions make 11% of the scattering of those that carry the heat.", "Half of the heat is carried by phonons below 59 cm⁻¹, and nine tenths below 195, in a spectrum that reaches 779 and whose widest gap runs from 693 to 744. Half is carried by free paths of over 5.7 nm, in modes that hold 1.9% of the heat capacity. Half is carried by phonons that are faster than 2.1 km/s, and half by those that live longer than 2.9 ps. These medians follow whichever modes still carry the heat, so more scattering can raise them.", "By frequency, in steps of 50 cm⁻¹ from zero, the shares of the heat are 44, 26, 16, 5, 2, 2, 1 and 2%, with 4% above 400. By branch, counted from the lowest at each wavevector, the first 6 carry 15, 22, 23, 3, 3 and 3%, and the other 24 together 32%.", "These are the 8 modes with the largest shares of the heat on this mesh of 810 wavevectors, each with its number of equivalent wavevectors, its frequency, speed and lifetime, and their joint share: branch 3 at q = (1/5, 0, −1/9), ×2, 36 cm⁻¹, 5.2 km/s, 18 ps, 3.7%; branch 3 at q = (1/5, 0, 0), ×2, 43 cm⁻¹, 5.1 km/s, 12 ps, 2.6%; branch 3 at q = (0, 0, 1/9), ×2, 38 cm⁻¹, 5.1 km/s, 12 ps, 2.6%; branch 3 at q = (0, 1/9, 0), ×2, 31 cm⁻¹, 5.0 km/s, 14 ps, 2.4%; branch 2 at q = (1/5, 0, −1/9), ×2, 21 cm⁻¹, 3.3 km/s, 24 ps, 1.9%; branch 2 at q = (0, 0, 1/9), ×2, 21 cm⁻¹, 3.3 km/s, 20 ps, 1.7%; branch 3 at q = (1/5, 1/9, 0), ×4, 47 cm⁻¹, 4.3 km/s, 6.1 ps, 1.5%; branch 2 at q = (1/5, 1/9, −1/9), ×4, 25 cm⁻¹, 2.7 km/s, 15 ps, 1.4%. The modes nearest Γ also stand for the longer waves that the mesh misses, so their shares, and those of the lowest frequencies, depend on the mesh.", "It would be 11% higher without four-phonon scattering, the same with one isotope of each element, and 1% lower by relaxation times, which treat every collision as resisting the flow. Tunnelling between modes gives 19% of it, or 0.37 W/(m K), which is left out of the shares of the heat above. Our own correction for the longest sound waves, which phono3py's mesh samples poorly, gives 10% of the conductivity. In grains of 100 nm, whose walls scatter every phonon, it is 1.68 W/(m K), or 87% as much. That includes 0.37 W/(m K) of tunnelling, which was calculated again with the walls' scattering added to the modes' widths. Of the heat in those grains, tunnelling aside, half is carried below 67 cm⁻¹ and nine tenths below 232, and the lowest three branches carry 54%. With tunnelling, the conductivity within such a grain is 1.78 W/(m K) along a, 1.48 along b and 1.77 along c. Tunnelling isn't calculated again for the mean values without four-phonon scattering and with one isotope of each element, but is held at 0.37 W/(m K).", "By the fitted force constants, the lowest optical mode at Γ is 80 cm⁻¹, with 75% of its kinetic energy on O (44% on O1 and 30% on O2) and 25% on Ba; and the lowest mode of the waves that double the cell, at q = (1/2, 1/2, 0), is 44 cm⁻¹, with 56% of its kinetic energy on Ba, 25% on O (17% on O2) and 18% on La. A mode can be low because its atoms are heavy, so these shares needn't show which atom is held most loosely.", "At 300 K its phonons are strongly damped. Heat then also shifts their frequencies, which is left out, and can change the value by a third or more.", "A separate calculation of its harmonic spectrum, by frozen waves, found no imaginary mode at its own wavevectors.", "The remaining notes are on the crystal's structure and ground state.", "The lowest calculated mixture of competing phases rests on the fitted energy of W, with which that metal's compounds are usually off by 0.1 eV for each of its atoms, and seldom by over 0.3. Alloys and other metal-rich compounds of W are left out in r²SCAN+U, and one of them might lower the mixture."]}, "run_times": {"this_property": ["Drawing of randomly displaced supercells: 2 s on 4 vCPUs (AMD EPYC).", "r²SCAN+U single point, 73 runs (spin-polarised): from 31 s (60 atoms, 2×2×2 k-mesh) to 4.4 min (100 atoms, 12 k-points) on 16 vCPUs (AMD EPYC), summing to 1.9 h.", "r²SCAN+U single point (60 atoms, 2×2×2 k-mesh, spin-polarised): 5.0 min on 16 vCPUs (AMD EPYC).", "PBEsol+U single point, 4 runs (20 atoms, spin-polarised): from 9 s (18 k-points, light settings) to 25 s (36 k-points) on 4 vCPUs (AMD EPYC), summing to 70 s.", "PBEsol+U single point (20 atoms, 108 k-points, spin-polarised): 15 s on 16 vCPUs (AMD EPYC).", "PBEsol+U search for the lowest filling of the orbitals, 2 runs (20 atoms, 8 k-points, spin-polarised, light settings): 19 to 75 s each on 4 vCPUs (AMD EPYC).", "PBEsol+U relaxation (20 atoms, 36 k-points, spin-polarised, 8 steps): 18 s on 16 vCPUs (AMD EPYC).", "PBEsol+U single point with band energies, 2 runs (20 atoms, 108 k-points, spin-polarised): 23 s (bands at 58 k-points) and 42 s (bands at 145 k-points) on 16 vCPUs (AMD EPYC).", "PBEsol+U DFPT permittivity and Born charges with their ground state (20 atoms, 60 k-points, further k-points of its own for the field's response, spin-polarised): 78 s on 16 vCPUs (AMD EPYC).", "phono3py and FourPhonon, phonon Boltzmann transport with three-phonon scattering and randomly sampled four-phonon processes, after a fit of force constants to given forces (10 atoms, 810 three-phonon q-points): 4.0 min on 16 vCPUs (AMD EPYC).", "Together these used 34 vCPU-hours."]}}